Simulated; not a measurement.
{"formula": "GdPdBi", "space_group": "F-43m", "property": "relaxed structure and ground state", "method": {"name": "BEEF-vdW", "program": "VASP 6.6.1", "in_general": "The crystal is relaxed with density functional theory in VASP, a plane-wave PAW code, using BEEF-vdW, a nonlocal van der Waals functional that was trained on molecules, solids and surfaces, with spin. DFT starts from a learned potential's guess (PET-MAD or PET-OMat) where that lies near the starting structure, and from the starting structure too where the guess goes far. A few collinear magnetic orders are tried wherever a moment survives, and the relaxation keeps the starting symmetry unless such an order lowers it. All this is at 0 K, for perfectly ordered crystals, without zero-point energy, spin–orbit coupling or a Hubbard U. VASP gives the energies, forces and stresses, and our own optimiser moves the atoms and the cell, with the stress corrected for the finite cutoff."}, "caution": "Some of these results are doubtful; see the notes after them.", "structure": {"cell": {"a": 6.848}, "sites": [["Gd", "4a", 0, 0, 0], ["Pd", "4c", 0.25, 0.25, 0.25], ["Bi", "4b", 0.5, 0.5, 0.5]], "relaxed_in": "BEEF-vdW", "starting_structure": "a calculated one from the Materials Project", "before_relaxation": {"space_group": "F-43m", "cell": {"a": 6.736}, "sites": [["Gd", "4a", 0, 0, 0], ["Pd", "4c", 0.25, 0.25, 0.25], ["Bi", "4b", 0.5, 0.5, 0.5]]}}, "values": {"volume_Å3_per_atom": 26.76, "density_g_per_cm3": 9.78, "formation_energy_eV_per_atom": -0.886, "band_gap_eV": 0.0, "magnetic_order": "antiferromagnetic", "net_spin_moment_μB_per_formula_unit": 0.0, "largest_atomic_spin_moment_μB": 6.94}, "notes_on_the_results": {"notes": ["Relaxed GdPdBi: space group F-43m, 3 atoms in the primitive cell, 26.76 Å³ per atom, 9.78 g/cm³", "Neighbours: Gd has 4 Pd at 2.97 Å and 6 Bi at 3.42 Å. Pd has 4 Bi at 2.97 Å and 4 Gd at 2.97 Å. Bi has 4 Pd at 2.97 Å and 6 Gd at 3.42 Å.", "Formation energy: −0.886 eV per atom, from hcp Gd (space group P6_3/mmc, antiferromagnetic in BEEF-vdW, unlike the real metal), fcc Pd (space group Fm-3m, ferromagnetic in BEEF-vdW, unlike the real metal) and rhombohedral Bi (space group R-3m).", "Magnetism: undecided, since the lowest states are too close to rank with confidence. One has a net moment of 7.0 μB per formula unit, and the results here are for another, which is antiferromagnetic, with no net moment. Spins are opposed in half of the Gd–Gd pairs at 4.84 Å and in all at 6.85 Å. The spins form alternating (111) layers, 4.0 Å apart. The moments within atomic spheres, whose radii are about 0.4 of each atom's shortest bond and so grow with it, are Gd ±6.94 μB.", "This is the lowest state found from four collinear starts. On the structure relaxed from parallel spins, rougher runs with fewer k-points give the states these energies in meV per Gd, by the share of Gd–Gd pairs that are opposed: this order (half at 4.84 Å and all at 6.85 Å), −4.5; 2/3 at 4.84 Å and 1/3 at 6.85 Å, −2.1; 2/3 at 4.84 Å and none at 6.85 Å, −0.4; parallel, 0. With the full k-points, and relaxed only where that promised a gain, this state lies 4.4 meV per Gd below parallel spins. This order promised next to none, so its structure is the one to which the parallel start relaxed.", "Band gap (BEEF-vdW): none, or under 0.05 eV, as the valence and conduction bands touch or nearly do. The density of states at the Fermi level, averaged over about 0.1 eV, is 0.10 per eV per atom."]}, "run_times": {"this_calculation": ["VASP, BEEF-vdW single point, 8 runs (spin-polarised): from 28 s (3 atoms, 4×4×4 k-mesh, light settings) to 13 min (12 atoms, 128 k-points, light settings) on 16 vCPUs, summing to 32 min.", "The learned potential PET-OMat, finite-difference Hessian to precondition DFT's relaxation, 2 runs (3 atoms): 6 to 7 s each on 4 vCPUs (AMD EPYC).", "VASP, BEEF-vdW relaxation, 3 runs (3 atoms, spin-polarised, 3 steps): from 4.1 min (11×11×11 k-mesh) to 6.2 min (6×6×6 k-mesh) on 16 vCPUs, summing to 15 min.", "VASP, BEEF-vdW single point with band energies (6 atoms, 864 k-points, bands at 383 k-points, spin-polarised): 39 min on 16 vCPUs (Intel Xeon).", "Together these used 23 vCPU-hours."]}}